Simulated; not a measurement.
{"formula": "TiNbSnC", "space_group": "P-3m1", "property": "orbital make-up of the electronic states", "method": {"name": "r²SCAN, with Löwdin's projections of the states", "program": "our DFT code", "known_error": "In our tests on 61 crystals, our DFT code and VASP agreed within 0.05 eV on a centre and 1 point on a share nine times in ten, but another choice of orbitals often changes a share by 10 to 60% of itself, and typically moves a centre by 0.1 eV, or by 0.3 for an early metal's d and 0.7 for a metal's p."}, "notes": ["Our DFT code projects the states on free atoms' orbitals, made orthogonal by Löwdin's method, and our own script averages over energy, so counts and shares are approximate.", "A shell's centre is the mean energy of the middle 80% of its filled states, over all its element's atoms, and its marks are the means around their 10% and 90% points. Its count includes its share of the bonds, so a formally empty shell has one too.", "Energies are from the Fermi level, and states are counted down to −17 eV. A shell may have gaps between its marks, so its centre is a mean and needn't be a level. Weight in a distant band can pull a mark far out, and the centre too.", "Densities of states are of both spins, and are converged to about 5%, except beside narrow peaks and in dips. Those at the Fermi level are averaged over about 0.1 eV, so beside a steep edge they take in its tail.", "The rest of the states lies in shells that aren't named, such as most elements' outer s, or in no orbital, as between the atoms. Most metals' empty p shells aren't projected on, so their neighbours' counts and shares take in part of that weight.", "These states are calculated without spin–orbit coupling, which would split Sn 5p."], "structure": {"cell": {"a": 3.21, "c": 13.802}, "sites": [["Ti", "2d", "1/3", "2/3", 0.0796], ["Nb", "2d", "1/3", "2/3", 0.4153], ["Sn", "2d", "1/3", "2/3", 0.7539], ["C", "1a", 0, 0, 0], ["C", "1b", 0, 0, 0.5]], "relaxed_in": "r²SCAN", "starting_structure": "a calculated one from the Open Quantum Materials Database"}, "values": {"filled_shells": {"Ti 3d": {"electrons_per_atom": 2.8, "centre_eV": -2.58, "lower_mark_eV": -6.6, "upper_mark_eV": -0.5}, "Nb 4d": {"electrons_per_atom": 4.2, "centre_eV": -3.31, "lower_mark_eV": null, "upper_mark_eV": -0.6}, "Sn 5s": {"electrons_per_atom": 1.4, "centre_eV": -7.93, "lower_mark_eV": -10.7, "upper_mark_eV": -3.6}, "Sn 5p": {"electrons_per_atom": 2.8, "centre_eV": -3.66, "lower_mark_eV": null, "upper_mark_eV": -1.4}, "C 2p": {"electrons_per_atom": 3.3, "centre_eV": -4.2, "lower_mark_eV": -5.7, "upper_mark_eV": -2.9}}, "states_at_the_fermi_level_per_eV_per_atom": 0.45, "mean_states_per_eV_per_atom_in_ranges_from_the_fermi_level": {"−1.5 to 0 eV": 0.4, "−0.3 to 0 eV": 0.45, "0 to 0.3 eV": 0.49, "0 to 1.5 eV": 0.69}, "shares_at_the_fermi_level_percent": {"Ti 3d": 40, "Nb 4d": 38, "Sn 5p": 12, "C 2p": 4, "Sn 5s": 2, "the rest": 3}, "states_at_the_fermi_level_per_eV_per_atom_of_its_element": {"Ti 3d": 0.71, "Nb 4d": 0.68, "Sn 5s": 0.043, "Sn 5p": 0.21, "C 2p": 0.079}}, "ground_state": {"method": "r²SCAN", "program": "our DFT code", "energy_above_hull_meV_per_atom": 6, "magnetic_order": "none"}, "notes_on_the_results": {"notes": ["Part of Nb 4d lies far down, among the s bands, which pull its lower mark down to −8.0 eV, so that isn't given as a value.", "Part of Sn 5p lies far down, among the s bands, which pull its lower mark down to −8.2 eV, so that isn't given as a value.", "Within 1.5 eV of the Fermi level the density of states, per eV and atom and averaged over about 0.1 eV, is highest (0.89) at +0.60 eV. Within 1.5 eV of the Fermi level it is lowest (0.31) at −0.70 eV."]}, "run_times": {"this_property": ["Our DFT code, r²SCAN single point with density of states (8 atoms, 507 k-points, 2,880-point k-mesh for the density of states): 14 s on 16 vCPUs (Intel Xeon)."]}}